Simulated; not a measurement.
{"formula": "Ca3Ta3VN8", "space_group": "R-3m", "property": "magnetic ground state among collinear orders", "method": {"name": "r²SCAN", "program": "dft", "known_error": "On metals of V to Ni other than oxides and halides in our tests, it told rightly whether a magnet has a net moment or is an antiferromagnet in 82 of 96, made strong magnets' net moments 14% too large on average, and gave moments to 13 of 22 that have no magnetic order. Its competing phases and elements may have used any of our builds. Put on one zero, their energies agreed within 0.13 meV per atom in nine of ten, but about one magnetic run in fifty ended in another state."}, "notes": ["The moments are spins alone, and a site's is that within a sphere whose radius is about 0.4 of its atom's shortest bond.", "The values with spin–orbit coupling rest on a further run, with no atom moved and the spins started along c. All the others leave it out.", "The polarisation is averaged over about 0.1 eV.", "Moments that are too large can reverse the polarisation's sign, as they do in iron.", "In our tests r²SCAN made most magnetic metals' net moments too large, a few by over half. A weak moment can be several times too large, and even a large one may not be real."], "caution": "Some of these results are doubtful; see the notes after them.", "values": {"magnetic_order": "ferromagnetic", "kind_of_order_is_decided_in_this_method": false, "net_moment_μB_per_formula_unit": 1.28, "magnetisation_T": 0.081, "site_moments_μB": {"V": 0.98}, "spin_polarisation_at_fermi_level_percent": 55, "with_spin_orbit": {"sizes_of_spin_moments_μB": {"V": 1.0}, "net_spin_moment_μB_per_formula_unit": 1.35}, "without_it_on_the_same_k_points": {"sizes_of_spin_moments_μB": {"V": 1.0}, "net_spin_moment_μB_per_formula_unit": 1.35}, "list_of_orders": [{"order": "parallel spins", "energy_meV_per_magnetic_atom": 0}, {"order": "spins opposed in none of the V–V pairs at 6.20 Å, none at 6.21 Å and all at 6.62 Å", "energy_meV_per_magnetic_atom": 3.9}, {"order": "spins opposed in all of the V–V pairs at 6.20 Å, half at 6.21 Å and 1/3 at 6.62 Å", "energy_meV_per_magnetic_atom": 6.9}, {"order": "spins opposed in none of the V–V pairs at 6.20 Å, all at 6.21 Å and 2/3 at 6.62 Å", "energy_meV_per_magnetic_atom": 12.3}]}, "structure": {"cell": {"a": 6.206, "c": 16.7}, "sites": [["Ca", "9d", 0.5, 0, 0.5], ["Ta", "9e", 0.5, 0, 0], ["V", "3a", 0, 0, 0], ["N", "6c", 0, 0, 0.2622], ["N", "18h", 0.166, 0.834, 0.0656]], "relaxed_in": "r²SCAN", "starting_structure": "a calculated one from the Alexandria database"}, "ground_state": {"method": "r²SCAN", "program": "dft", "energy_above_hull_meV_per_atom": 81}, "notes_on_the_results": {"notes": ["By their coarse meshes of k-points, the list's energies can be several meV off.", "The magnetic order is undecided, since the lowest states are too close to rank with confidence. One of them has opposed spins and no net moment, and the values are for another.", "This is the lowest state found from 12 collinear starts. The list's distances and energies, per V, are from rougher runs with fewer k-points, on one structure close to the final one. With the two compared states relaxed and with the full k-points, the best other state (spins opposed in all of the pairs at 6.20 Å, half at 6.21 Å and 2/3 at 6.62 Å) lies 1.1 meV per V higher. The list leaves out further states, from +13.8 up.", "A distortion to a lower symmetry shifts atoms by up to 0.02 Å, which is averaged out in the structure that is given. Before that averaging, V has 6 N (4 at 2.08 and 2 at 2.12 Å).", "Without a U, r²SCAN may turn an insulating nitride with moments into a metal: in our tests HSE06 opened a gap of over 0.3 eV in 12 of 40 such metals."]}}